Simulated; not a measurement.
{"formula": "BaCe(AsO4)2", "space_group": "P-3", "property": "Bader charges", "method": {"name": "r²SCAN, with Bader's analysis of the density", "program": "our DFT code", "known_error": "In our tests on over 100 crystals, our DFT code's and VASP's mean charges of an element differed by 0.01 e in the median, and by about 0.3 e at most, in perchlorates, where our DFT code's match a calculation with all the electrons."}, "notes": ["A Bader charge is not an oxidation state: in a salt it's usually smaller, and in an alloy it also counts how the atoms share the space.", "Our own script averages the atoms' charges, and gives any maximum of the density on a bond between two like atoms of a non-metal or metalloid to those atoms.", "The remaining notes are on the crystal's structure and ground state.", "The gap in r²SCAN is typically 20 to 30% too narrow, by our tests."], "values": {"mean_charges_e": {"Ba": 1.7, "Ce": 2.53, "As": 2.82, "O": -1.23}, "mean_basin_volumes_Å3": {"Ba": 25.3, "Ce": 16.3, "As": 8.0, "O": 17.7}}, "structure": {"cell": {"a": 5.458, "c": 7.854}, "sites": [["Ba", "1a", 0, 0, 0], ["Ce", "1b", 0, 0, 0.5], ["As", "2d", "1/3", "2/3", 0.2355], ["O", "2d", "1/3", "2/3", 0.0249], ["O", "6g", 0.0938, 0.3429, 0.3122]], "relaxed_in": "r²SCAN", "starting_structure": "a calculated one from the Alexandria database"}, "ground_state": {"method": "r²SCAN", "program": "our DFT code", "energy_above_hull_meV_per_atom": 35, "magnetic_order": "none"}, "run_times": {"this_property": ["Our DFT code, r²SCAN single point with Bader charges (12 atoms, 192 k-points): 42 s on 4 vCPUs (Intel Xeon)."]}}